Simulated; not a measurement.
{"material": "amorphous In₀.₅Ta₀.₅O₁.₇₁N₀.₁₉ on 4H-SiC", "family": "amorphous insulators on GaN and silicon carbide", "design": {"channel": "4H-SiC", "host": "In", "guest": "Ta", "share": 0.5, "nitrogen": 0.1}, "what": "one periodic stack of amorphous In₀.₅Ta₀.₅O₁.₇₁N₀.₁₉ and 4H-SiC(0001), with two interfaces", "formula": "In17Ta17C120H24N8O68Si120", "method": "Quenched from the melt with the learned potential PET-MAD, and partly relaxed in r²SCAN with the channel's inner planes held. The barriers use this stack's line-up, HSE06 edges for the channel, and dielectric-dependent PBE0 edges for the vibrating glass. The channel is two mirrored halves, whose backs are capped with hydrogen and face each other across a gap.", "check_against_measurements": {"summary": "Barriers for holes were compared with 18 photoemission values from three groups, mostly of simple oxides on GaN. A change of insulator within one group's values was 0.63 eV off, against 1.03 eV for predicting no change, but among the metal oxides alone it was hardly better than predicting no change. Barriers for electrons failed the same check (1.6 eV off, no better than no change), and oxynitrides, the interface's own dipole and the other properties are unchecked.", "properties": {"barrier for holes": {"bar": "missed, with an error in a change of 0.63 eV, where 0.5 was allowed and predicting no change gives 1.03", "least_change_taken_as_resolved": "0.65 eV"}}, "failed": {"barrier for electrons": "an error in a change of 1.63 eV, against a bar of 0.50 and 1.60 for predicting no change"}}, "caveats": ["By our own rule, a cell is partly crystallised if its cations' strongest Bragg peak is over half a perfect crystal's. Glassy ones have 0.15 to 0.4 of it, and some lie between.", "The hybrid's gaps of these glasses can miss those of real films by about 2 eV either way. Silica's is 9.9 eV against a measured 8.9 (Afanas'ev and Stesmans, 2000), and MgO's barriers on GaN are 2.3 eV for holes and 0.1 for electrons, against a measured 1.2 and 2.8 (Supardan and colleagues, 2019)."], "caution": "Some of these results are doubtful; see the notes after them.", "quench_ps": 13.8, "partly_crystallised": false, "strongest_bragg_peak_of_the_cations": 0.298, "barriers_ev": {"electrons": -0.977, "holes": 1.988}, "r2scan_gap_at_one_k_point_ev": 1.36, "largest_force_left_ev_angstrom": 0.069, "structure_from_learned_potential": {"lattice_angstrom": [[9.228, 5.328, 0.0], [-9.228, 5.328, 0.0], [0.0, 0.0, 45.426]], "sites_fractional": [["Si", 0.9965, 0.4951, 0.605], ["Si", 0.1705, 0.83, 0.604], ["Si", 0.0043, 0.0024, 0.6062], ["Si", 0.1676, 0.3359, 0.602], ["Si", 0.3383, 0.6643, 0.6018], ["Si", 0.3292, 0.1627, 0.603], ["Si", 0.4964, 0.4961, 0.6047], ["Si", 0.6706, 0.8363, 0.6038], ["Si", 0.4989, 0.9947, 0.6039], ["Si", 0.6681, 0.3318, 0.6033], ["Si", 0.8329, 0.6668, 0.6024], ["Si", 0.8324, 0.1653, 0.6038], ["C", 0.1664, 0.6614, 0.5902], ["C", 0.3334, 0.9972, 0.5899], ["C", 0.1659, 0.1668, 0.5895], ["C", 0.3357, 0.4986, 0.5882], ["C", 0.5027, 0.8329, 0.5887], ["C", 0.4996, 0.331, 0.5903], ["C", 0.6652, 0.665, 0.5905], ["C", 0.8375, 0.0014, 0.5901], ["C", 0.6651, 0.1636, 0.5898], ["C", 0.8337, 0.4998, 0.5896], ["C", 0.0026, 0.8334, 0.5906], ["C", 0.9975, 0.3322, 0.5899], ["Si", 0.166, 0.6654, 0.5483], ["Si", 0.3333, 0.9993, 0.5481], ["Si", 0.166, 0.1663, 0.5481], ["Si", 0.3342, 0.4998, 0.5474], ["Si", 0.5008, 0.8336, 0.5477], ["Si", 0.4998, 0.3331, 0.5484], ["Si", 0.666, 0.6662, 0.5483], ["Si", 0.8345, 0.0005, 0.5485], ["Si", 0.666, 0.1657, 0.5482], ["Si", 0.8337, 0.5001, 0.548], ["Si", 0.0006, 0.8338, 0.5485], ["Si", 0.9992, 0.3333, 0.5481], ["C", 0.1667, 0.5, 0.5341], ["C", 0.3333, 0.8333, 0.5341], ["C", 0.1667, 1.0, 0.5341], ["C", 0.3333, 0.3333, 0.5341], ["C", 0.5, 0.6667, 0.5341], ["C", 0.5, 0.1667, 0.5341], ["C", 0.6667, 0.5, 0.5341], ["C", 0.8333, 0.8333, 0.5341], ["C", 0.6667, 1.0, 0.5341], ["C", 0.8333, 0.3333, 0.5341], ["C", 0.0, 0.6667, 0.5341], ["C", 0.0, 0.1667, 0.5341], ["Si", 0.1667, 0.5, 0.4924], ["Si", 0.3333, 0.8333, 0.4924], ["Si", 0.1667, 1.0, 0.4924], ["Si", 0.3333, 0.3333, 0.4924], ["Si", 0.5, 0.6667, 0.4924], ["Si", 0.5, 0.1667, 0.4924], ["Si", 0.6667, 0.5, 0.4924], ["Si", 0.8333, 0.8333, 0.4924], ["Si", 0.6667, 1.0, 0.4924], ["Si", 0.8333, 0.3333, 0.4924], ["Si", 0.0, 0.6667, 0.4924], ["Si", 0.0, 0.1667, 0.4924], ["C", 0.1667, 0.6667, 0.4785], ["C", 0.3333, 0.0, 0.4785], ["C", 0.1667, 0.1667, 0.4785], ["C", 0.3333, 0.5, 0.4785], ["C", 0.5, 0.8333, 0.4785], ["C", 0.5, 0.3333, 0.4785], ["C", 0.6667, 0.6667, 0.4785], ["C", 0.8333, 0.0, 0.4785], ["C", 0.6667, 0.1667, 0.4785], ["C", 0.8333, 0.5, 0.4785], ["C", 0.0, 0.8333, 0.4785], ["C", 0.0, 0.3333, 0.4785], ["Si", 0.1667, 0.6667, 0.437], ["Si", 0.3333, 0.0, 0.437], ["Si", 0.1667, 0.1667, 0.437], ["Si", 0.3333, 0.5, 0.437], ["Si", 0.5, 0.8333, 0.437], ["Si", 0.5, 0.3333, 0.437], ["Si", 0.6667, 0.6667, 0.437], ["Si", 0.8333, 0.0, 0.437], ["Si", 0.6667, 0.1667, 0.437], ["Si", 0.8333, 0.5, 0.437], ["Si", 0.0, 0.8333, 0.437], ["Si", 0.0, 0.3333, 0.437], ["C", 1.0, 0.5, 0.4233], ["C", 0.1667, 0.8333, 0.4233], ["C", 0.0, 0.0, 0.4233], ["C", 0.1667, 0.3333, 0.4233], ["C", 0.3333, 0.6667, 0.4233], ["C", 0.3333, 0.1667, 0.4233], ["C", 0.5, 0.5, 0.4233], ["C", 0.6667, 0.8333, 0.4233], ["C", 0.5, 1.0, 0.4233], ["C", 0.6667, 0.3333, 0.4233], ["C", 0.8333, 0.6667, 0.4233], ["C", 0.8333, 0.1667, 0.4233], ["Si", 1.0, 0.5, 0.3816], ["Si", 0.1667, 0.8333, 0.3816], ["Si", 0.0, 0.0, 0.3816], ["Si", 0.1667, 0.3333, 0.3816], ["Si", 0.3333, 0.6667, 0.3816], ["Si", 0.3333, 0.1667, 0.3816], ["Si", 0.5, 0.5, 0.3816], ["Si", 0.6667, 0.8333, 0.3816], ["Si", 0.5, 1.0, 0.3816], ["Si", 0.6667, 0.3333, 0.3816], ["Si", 0.8333, 0.6667, 0.3816], ["Si", 0.8333, 0.1667, 0.3816], ["C", 0.1667, 0.6667, 0.3677], ["C", 0.3333, 0.0, 0.3677], ["C", 0.1667, 0.1667, 0.3677], ["C", 0.3333, 0.5, 0.3677], ["C", 0.5, 0.8333, 0.3677], ["C", 0.5, 0.3333, 0.3677], ["C", 0.6667, 0.6667, 0.3677], ["C", 0.8333, 0.0, 0.3677], ["C", 0.6667, 0.1667, 0.3677], ["C", 0.8333, 0.5, 0.3677], ["C", 0.0, 0.8333, 0.3677], ["C", 0.0, 0.3333, 0.3677], ["H", 0.1667, 0.6667, 0.3441], ["H", 0.3333, 0.0, 0.3441], ["H", 0.1667, 0.1667, 0.3441], ["H", 0.3333, 0.5, 0.3441], ["H", 0.5, 0.8333, 0.3441], ["H", 0.5, 0.3333, 0.3441], ["H", 0.6667, 0.6667, 0.3441], ["H", 0.8333, 0.0, 0.3441], ["H", 0.6667, 0.1667, 0.3441], ["H", 0.8333, 0.5, 0.3441], ["H", 0.0, 0.8333, 0.3441], ["H", 0.0, 0.3333, 0.3441], ["Si", 0.9982, 0.4996, 0.0009], ["Si", 0.1646, 0.8358, 0.9984], ["Si", 0.0012, 0.003, 0.9987], ["Si", 0.1649, 0.3351, 0.0004], ["Si", 0.3332, 0.6694, 0.0004], ["Si", 0.3325, 0.1697, 0.0004], ["Si", 0.4972, 0.5062, 0.9995], ["Si", 0.6664, 0.8425, 0.9993], ["Si", 0.4983, 0.005, 0.9994], ["Si", 0.6671, 0.3358, 0.9994], ["Si", 0.8337, 0.67, 0.9996], ["Si", 0.8312, 0.168, 0.9994], ["C", 0.1652, 0.6683, 0.0131], ["C", 0.3324, 0.0027, 0.0136], ["C", 0.1668, 0.1686, 0.0141], ["C", 0.3319, 0.5026, 0.0146], ["C", 0.4992, 0.8385, 0.0138], ["C", 0.5011, 0.3385, 0.0128], ["C", 0.6661, 0.6725, 0.0126], ["C", 0.8342, 0.0041, 0.0131], ["C", 0.6663, 0.1693, 0.0138], ["C", 0.8317, 0.5021, 0.0138], ["C", 0.9987, 0.8353, 0.0137], ["C", 0.9968, 0.3326, 0.0141], ["Si", 0.1664, 0.6671, 0.055], ["Si", 0.333, 0.0002, 0.0551], ["Si", 0.1667, 0.1666, 0.0553], ["Si", 0.3332, 0.5004, 0.0555], ["Si", 0.5, 0.8345, 0.0552], ["Si", 0.5002, 0.3343, 0.055], ["Si", 0.6666, 0.668, 0.0548], ["Si", 0.8336, 0.0008, 0.0549], ["Si", 0.6667, 0.1671, 0.0552], ["Si", 0.8329, 0.5003, 0.0553], ["Si", 0.9999, 0.8338, 0.0549], ["Si", 0.9991, 0.3327, 0.0554], ["C", 0.1667, 0.5, 0.0692], ["C", 0.3333, 0.8333, 0.0692], ["C", 0.1667, 1.0, 0.0692], ["C", 0.3333, 0.3333, 0.0692], ["C", 0.5, 0.6667, 0.0692], ["C", 0.5, 0.1667, 0.0692], ["C", 0.6667, 0.5, 0.0692], ["C", 0.8333, 0.8333, 0.0692], ["C", 0.6667, 1.0, 0.0692], ["C", 0.8333, 0.3333, 0.0692], ["C", 0.0, 0.6667, 0.0692], ["C", 0.0, 0.1667, 0.0692], ["Si", 0.1667, 0.5, 0.1109], ["Si", 0.3333, 0.8333, 0.1109], ["Si", 0.1667, 1.0, 0.1109], ["Si", 0.3333, 0.3333, 0.1109], ["Si", 0.5, 0.6667, 0.1109], ["Si", 0.5, 0.1667, 0.1109], ["Si", 0.6667, 0.5, 0.1109], ["Si", 0.8333, 0.8333, 0.1109], ["Si", 0.6667, 1.0, 0.1109], ["Si", 0.8333, 0.3333, 0.1109], ["Si", 0.0, 0.6667, 0.1109], ["Si", 0.0, 0.1667, 0.1109], ["C", 0.1667, 0.6667, 0.1247], ["C", 0.3333, 0.0, 0.1247], ["C", 0.1667, 0.1667, 0.1247], ["C", 0.3333, 0.5, 0.1247], ["C", 0.5, 0.8333, 0.1247], ["C", 0.5, 0.3333, 0.1247], ["C", 0.6667, 0.6667, 0.1247], ["C", 0.8333, 0.0, 0.1247], ["C", 0.6667, 0.1667, 0.1247], ["C", 0.8333, 0.5, 0.1247], ["C", 0.0, 0.8333, 0.1247], ["C", 0.0, 0.3333, 0.1247], ["Si", 0.1667, 0.6667, 0.1663], ["Si", 0.3333, 0.0, 0.1663], ["Si", 0.1667, 0.1667, 0.1663], ["Si", 0.3333, 0.5, 0.1663], ["Si", 0.5, 0.8333, 0.1663], ["Si", 0.5, 0.3333, 0.1663], ["Si", 0.6667, 0.6667, 0.1663], ["Si", 0.8333, 0.0, 0.1663], ["Si", 0.6667, 0.1667, 0.1663], ["Si", 0.8333, 0.5, 0.1663], ["Si", 0.0, 0.8333, 0.1663], ["Si", 0.0, 0.3333, 0.1663], ["C", 1.0, 0.5, 0.18], ["C", 0.1667, 0.8333, 0.18], ["C", 0.0, 0.0, 0.18], ["C", 0.1667, 0.3333, 0.18], ["C", 0.3333, 0.6667, 0.18], ["C", 0.3333, 0.1667, 0.18], ["C", 0.5, 0.5, 0.18], ["C", 0.6667, 0.8333, 0.18], ["C", 0.5, 1.0, 0.18], ["C", 0.6667, 0.3333, 0.18], ["C", 0.8333, 0.6667, 0.18], ["C", 0.8333, 0.1667, 0.18], ["Si", 1.0, 0.5, 0.2217], ["Si", 0.1667, 0.8333, 0.2217], ["Si", 0.0, 0.0, 0.2217], ["Si", 0.1667, 0.3333, 0.2217], ["Si", 0.3333, 0.6667, 0.2217], ["Si", 0.3333, 0.1667, 0.2217], ["Si", 0.5, 0.5, 0.2217], ["Si", 0.6667, 0.8333, 0.2217], ["Si", 0.5, 1.0, 0.2217], ["Si", 0.6667, 0.3333, 0.2217], ["Si", 0.8333, 0.6667, 0.2217], ["Si", 0.8333, 0.1667, 0.2217], ["C", 0.1667, 0.6667, 0.2356], ["C", 0.3333, 0.0, 0.2356], ["C", 0.1667, 0.1667, 0.2356], ["C", 0.3333, 0.5, 0.2356], ["C", 0.5, 0.8333, 0.2356], ["C", 0.5, 0.3333, 0.2356], ["C", 0.6667, 0.6667, 0.2356], ["C", 0.8333, 0.0, 0.2356], ["C", 0.6667, 0.1667, 0.2356], ["C", 0.8333, 0.5, 0.2356], ["C", 0.0, 0.8333, 0.2356], ["C", 0.0, 0.3333, 0.2356], ["H", 0.1667, 0.6667, 0.2592], ["H", 0.3333, 0.0, 0.2592], ["H", 0.1667, 0.1667, 0.2592], ["H", 0.3333, 0.5, 0.2592], ["H", 0.5, 0.8333, 0.2592], ["H", 0.5, 0.3333, 0.2592], ["H", 0.6667, 0.6667, 0.2592], ["H", 0.8333, 0.0, 0.2592], ["H", 0.6667, 0.1667, 0.2592], ["H", 0.8333, 0.5, 0.2592], ["H", 0.0, 0.8333, 0.2592], ["H", 0.0, 0.3333, 0.2592], ["O", 0.6394, 0.7273, 0.8373], ["N", 0.6619, 0.1727, 0.913], ["In", 0.1215, 0.5753, 0.7243], ["In", 0.9698, 0.7744, 0.7352], ["O", 0.6961, 0.5402, 0.7605], ["In", 0.338, 0.2276, 0.877], ["O", 0.1577, 0.3359, 0.9654], ["O", 0.2466, 0.6418, 0.825], ["O", 0.6834, 0.3916, 0.838], ["O", 0.1079, 0.1685, 0.7596], ["O", 0.4052, 0.5102, 0.7973], ["Ta", 0.6943, 0.0084, 0.6676], ["O", 0.1156, 0.3572, 0.8035], ["O", 0.8218, 0.1661, 0.64], ["O", 0.922, 0.5017, 0.7846], ["O", 0.9781, 0.4754, 0.9653], ["O", 0.1748, 0.3611, 0.6371], ["N", 0.2375, 0.6053, 0.6862], ["O", 0.7368, 0.5985, 0.8805], ["Ta", 0.5986, 0.5081, 0.7227], ["O", 0.1871, 0.4608, 0.7528], ["O", 0.161, 0.1738, 0.9039], ["O", 0.1644, 0.8403, 0.9634], ["O", 0.8281, 0.0398, 0.696], ["O", 0.4179, 0.3856, 0.7441], ["In", 0.6807, 0.7169, 0.7867], ["O", 0.4282, 0.4379, 0.8527], ["In", 0.5019, 0.3103, 0.6625], ["In", 0.9447, 0.3265, 0.7696], ["Ta", 0.9989, 0.6702, 0.6593], ["O", 0.66, 0.6985, 0.9215], ["O", 0.5183, 0.2721, 0.7882], ["N", 0.9762, 0.4962, 0.644], ["In", 0.1979, 0.7661, 0.7963], ["O", 0.0406, 0.9617, 0.7113], ["O", 0.2038, 0.3027, 0.6902], ["O", 0.9583, 0.0585, 0.8434], ["Ta", 0.9876, 0.2105, 0.8793], ["Ta", 0.3645, 0.1151, 0.8099], ["O", 0.486, 0.5158, 0.9635], ["O", 0.6358, 0.0155, 0.8321], ["O", 0.4775, 0.3208, 0.9148], ["Ta", 0.6328, 0.5467, 0.8479], ["O", 0.4105, 0.9657, 0.7962], ["In", 0.1648, 0.0923, 0.6763], ["In", 0.3005, 0.3379, 0.9365], ["O", 0.3215, 0.1565, 0.6389], ["N", 0.4849, 0.491, 0.6433], ["In", 0.1347, 0.9758, 0.9348], ["O", 0.4763, 0.5487, 0.6972], ["In", 0.6443, 0.1869, 0.8591], ["Ta", 0.856, 0.3524, 0.9356], ["Ta", 0.4778, 0.6727, 0.9353], ["O", 0.5239, 0.8603, 0.6885], ["Ta", 0.8136, 0.6604, 0.9218], ["Ta", 0.298, 0.4718, 0.6695], ["In", 0.8317, 0.3491, 0.68], ["O", 0.0025, 0.0074, 0.9634], ["Ta", 0.623, 0.0262, 0.7862], ["N", 0.4248, 0.1362, 0.8493], ["In", 0.9177, 0.0332, 0.7347], ["O", 0.3526, 0.6639, 0.6376], ["O", 0.5172, 0.8498, 0.9151], ["O", 0.3534, 0.5259, 0.9118], ["O", 0.8379, 0.0975, 0.7716], ["O", 0.9767, 0.6436, 0.7], ["O", 0.8311, 0.6624, 0.9637], ["N", 0.1771, 0.8139, 0.6424], ["O", 0.6698, 0.3256, 0.9628], ["O", 0.5056, 0.0261, 0.9632], ["O", 0.6653, 0.4149, 0.6987], ["In", 0.4684, 0.0741, 0.7143], ["O", 0.8369, 0.6719, 0.6403], ["O", 0.6767, 0.336, 0.6392], ["O", 0.7574, 0.6091, 0.8122], ["O", 0.864, 0.2551, 0.8606], ["O", 0.8152, 0.164, 0.9621], ["O", 0.3494, 0.6748, 0.9648], ["O", 0.5907, 0.839, 0.7797], ["O", 0.9852, 0.3182, 0.9136], ["O", 0.3334, 0.0329, 0.9131], ["O", 0.9726, 0.8201, 0.9091], ["O", 0.7453, 0.7037, 0.7121], ["O", 0.2896, 0.8891, 0.6984], ["In", 0.0285, 0.0435, 0.801], ["Ta", 0.2644, 0.4776, 0.8285], ["N", 0.6873, 0.8571, 0.6411], ["O", 0.4936, 0.9726, 0.64], ["O", 0.5752, 0.0689, 0.7497], ["O", 0.7388, 0.2422, 0.7964], ["O", 0.2562, 0.2186, 0.8057], ["Ta", 0.4931, 0.1642, 0.9341], ["In", 0.737, 0.9266, 0.8565], ["In", 0.6565, 0.685, 0.6662], ["O", 0.9282, 0.3727, 0.7225], ["O", 0.1291, 0.7337, 0.7533], ["O", 0.0164, 0.0059, 0.6416], ["O", 0.1632, 0.3603, 0.8617], ["N", 0.816, 0.0205, 0.8987], ["Ta", 0.2684, 0.3563, 0.7691], ["O", 0.6456, 0.153, 0.6851], ["O", 0.3394, 0.1758, 0.9637], ["O", 0.16, 0.939, 0.807], ["Ta", 0.7233, 0.418, 0.7949], ["Ta", 0.6905, 0.0086, 0.9295], ["Ta", 0.3431, 0.8016, 0.6692], ["O", 0.6595, 0.8622, 0.9633], ["O", 0.8927, 0.867, 0.7689], ["O", 0.3766, 0.1856, 0.6972], ["O", 0.8431, 0.4951, 0.9154]]}, "structure_after_r2scan": {"lattice_angstrom": [[9.228, 5.328, 0.0], [-9.228, 5.328, 0.0], [0.0, 0.0, 45.426]], "sites_fractional": [["Si", 0.9971, 0.4956, 0.6046], ["Si", 0.1705, 0.8296, 0.6037], ["Si", 0.0045, 0.0015, 0.6059], ["Si", 0.1677, 0.3351, 0.6019], ["Si", 0.3378, 0.6635, 0.6016], ["Si", 0.3295, 0.1621, 0.6028], ["Si", 0.4963, 0.4953, 0.6043], ["Si", 0.6702, 0.8355, 0.6035], ["Si", 0.499, 0.994, 0.6036], ["Si", 0.6682, 0.3307, 0.6031], ["Si", 0.8324, 0.6661, 0.6023], ["Si", 0.8328, 0.1646, 0.6036], ["C", 0.1668, 0.6616, 0.59], ["C", 0.3338, 0.9972, 0.5898], ["C", 0.1662, 0.1665, 0.5895], ["C", 0.3351, 0.498, 0.5882], ["C", 0.5023, 0.832, 0.5887], ["C", 0.4998, 0.3303, 0.5901], ["C", 0.6652, 0.6645, 0.5904], ["C", 0.8375, 0.0009, 0.59], ["C", 0.6655, 0.1631, 0.5899], ["C", 0.8335, 0.4993, 0.5896], ["C", 0.0022, 0.8325, 0.5906], ["C", 0.9978, 0.3316, 0.59], ["Si", 0.1661, 0.6652, 0.5481], ["Si", 0.3334, 0.9992, 0.548], ["Si", 0.166, 0.1664, 0.548], ["Si", 0.3341, 0.4996, 0.5473], ["Si", 0.5008, 0.8335, 0.5476], ["Si", 0.4998, 0.3329, 0.5482], ["Si", 0.666, 0.6661, 0.5482], ["Si", 0.8345, 0.0005, 0.5484], ["Si", 0.666, 0.1654, 0.5481], ["Si", 0.8336, 0.5, 0.5479], ["Si", 0.0006, 0.8336, 0.5484], ["Si", 0.9992, 0.3331, 0.5481], ["C", 0.1667, 0.5, 0.5341], ["C", 0.3333, 0.8333, 0.5341], ["C", 0.1667, 1.0, 0.5341], ["C", 0.3333, 0.3333, 0.5341], ["C", 0.5, 0.6667, 0.5341], ["C", 0.5, 0.1667, 0.5341], ["C", 0.6667, 0.5, 0.5341], ["C", 0.8333, 0.8333, 0.5341], ["C", 0.6667, 1.0, 0.5341], ["C", 0.8333, 0.3333, 0.5341], ["C", 0.0, 0.6667, 0.5341], ["C", 0.0, 0.1667, 0.5341], ["Si", 0.1667, 0.5, 0.4924], ["Si", 0.3333, 0.8333, 0.4924], ["Si", 0.1667, 1.0, 0.4924], ["Si", 0.3333, 0.3333, 0.4924], ["Si", 0.5, 0.6667, 0.4924], ["Si", 0.5, 0.1667, 0.4924], ["Si", 0.6667, 0.5, 0.4924], ["Si", 0.8333, 0.8333, 0.4924], ["Si", 0.6667, 1.0, 0.4924], ["Si", 0.8333, 0.3333, 0.4924], ["Si", 0.0, 0.6667, 0.4924], ["Si", 0.0, 0.1667, 0.4924], ["C", 0.1667, 0.6667, 0.4785], ["C", 0.3333, 0.0, 0.4785], ["C", 0.1667, 0.1667, 0.4785], ["C", 0.3333, 0.5, 0.4785], ["C", 0.5, 0.8333, 0.4785], ["C", 0.5, 0.3333, 0.4785], ["C", 0.6667, 0.6667, 0.4785], ["C", 0.8333, 0.0, 0.4785], ["C", 0.6667, 0.1667, 0.4785], ["C", 0.8333, 0.5, 0.4785], ["C", 0.0, 0.8333, 0.4785], ["C", 0.0, 0.3333, 0.4785], ["Si", 0.1667, 0.6667, 0.437], ["Si", 0.3333, 0.0, 0.437], ["Si", 0.1667, 0.1667, 0.437], ["Si", 0.3333, 0.5, 0.437], ["Si", 0.5, 0.8333, 0.437], ["Si", 0.5, 0.3333, 0.437], ["Si", 0.6667, 0.6667, 0.437], ["Si", 0.8333, 0.0, 0.437], ["Si", 0.6667, 0.1667, 0.437], ["Si", 0.8333, 0.5, 0.437], ["Si", 0.0, 0.8333, 0.437], ["Si", 0.0, 0.3333, 0.437], ["C", 1.0, 0.5, 0.4233], ["C", 0.1667, 0.8333, 0.4233], ["C", 0.0, 0.0, 0.4233], ["C", 0.1667, 0.3333, 0.4233], ["C", 0.3333, 0.6667, 0.4233], ["C", 0.3333, 0.1667, 0.4233], ["C", 0.5, 0.5, 0.4233], ["C", 0.6667, 0.8333, 0.4233], ["C", 0.5, 1.0, 0.4233], ["C", 0.6667, 0.3333, 0.4233], ["C", 0.8333, 0.6667, 0.4233], ["C", 0.8333, 0.1667, 0.4233], ["Si", 1.0, 0.5, 0.3816], ["Si", 0.1667, 0.8333, 0.3816], ["Si", 0.0, 0.0, 0.3816], ["Si", 0.1667, 0.3333, 0.3816], ["Si", 0.3333, 0.6667, 0.3816], ["Si", 0.3333, 0.1667, 0.3816], ["Si", 0.5, 0.5, 0.3816], ["Si", 0.6667, 0.8333, 0.3816], ["Si", 0.5, 1.0, 0.3816], ["Si", 0.6667, 0.3333, 0.3816], ["Si", 0.8333, 0.6667, 0.3816], ["Si", 0.8333, 0.1667, 0.3816], ["C", 0.1667, 0.6667, 0.3677], ["C", 0.3333, 0.0, 0.3677], ["C", 0.1667, 0.1667, 0.3677], ["C", 0.3333, 0.5, 0.3677], ["C", 0.5, 0.8333, 0.3677], ["C", 0.5, 0.3333, 0.3677], ["C", 0.6667, 0.6667, 0.3677], ["C", 0.8333, 0.0, 0.3677], ["C", 0.6667, 0.1667, 0.3677], ["C", 0.8333, 0.5, 0.3677], ["C", 0.0, 0.8333, 0.3677], ["C", 0.0, 0.3333, 0.3677], ["H", 0.1667, 0.6667, 0.3441], ["H", 0.3333, 0.0, 0.3441], ["H", 0.1667, 0.1667, 0.3441], ["H", 0.3333, 0.5, 0.3441], ["H", 0.5, 0.8333, 0.3441], ["H", 0.5, 0.3333, 0.3441], ["H", 0.6667, 0.6667, 0.3441], ["H", 0.8333, 0.0, 0.3441], ["H", 0.6667, 0.1667, 0.3441], ["H", 0.8333, 0.5, 0.3441], ["H", 0.0, 0.8333, 0.3441], ["H", 0.0, 0.3333, 0.3441], ["Si", 0.9985, 0.4985, 0.0011], ["Si", 0.1645, 0.8341, 0.9987], ["Si", 0.0005, 0.0015, 0.9988], ["Si", 0.165, 0.3337, 0.0003], ["Si", 0.3331, 0.6679, 0.0006], ["Si", 0.3322, 0.1678, 0.0006], ["Si", 0.4975, 0.5046, 0.9998], ["Si", 0.6664, 0.84, 0.9998], ["Si", 0.4977, 0.0028, 0.0002], ["Si", 0.667, 0.3336, 0.9996], ["Si", 0.8335, 0.6685, 0.9998], ["Si", 0.8309, 0.166, 0.9999], ["C", 0.1654, 0.667, 0.013], ["C", 0.3318, 0.001, 0.0138], ["C", 0.1665, 0.1673, 0.0139], ["C", 0.3318, 0.5012, 0.0145], ["C", 0.4991, 0.8368, 0.0138], ["C", 0.501, 0.3369, 0.0126], ["C", 0.6664, 0.6708, 0.0126], ["C", 0.8339, 0.0023, 0.0132], ["C", 0.666, 0.1677, 0.0139], ["C", 0.8317, 0.5007, 0.0135], ["C", 0.9986, 0.834, 0.0135], ["C", 0.9972, 0.3316, 0.014], ["Si", 0.1664, 0.6667, 0.0551], ["Si", 0.3327, 0.9999, 0.0553], ["Si", 0.1666, 0.1663, 0.0553], ["Si", 0.333, 0.5, 0.0555], ["Si", 0.4999, 0.8341, 0.0554], ["Si", 0.5003, 0.3341, 0.055], ["Si", 0.6667, 0.6677, 0.0549], ["Si", 0.8336, 0.0004, 0.0551], ["Si", 0.6666, 0.1668, 0.0554], ["Si", 0.8328, 0.5, 0.0553], ["Si", 0.9998, 0.8335, 0.055], ["Si", 0.9993, 0.3324, 0.0555], ["C", 0.1667, 0.5, 0.0692], ["C", 0.3333, 0.8333, 0.0692], ["C", 0.1667, 1.0, 0.0692], ["C", 0.3333, 0.3333, 0.0692], ["C", 0.5, 0.6667, 0.0692], ["C", 0.5, 0.1667, 0.0692], ["C", 0.6667, 0.5, 0.0692], ["C", 0.8333, 0.8333, 0.0692], ["C", 0.6667, 1.0, 0.0692], ["C", 0.8333, 0.3333, 0.0692], ["C", 0.0, 0.6667, 0.0692], ["C", 0.0, 0.1667, 0.0692], ["Si", 0.1667, 0.5, 0.1109], ["Si", 0.3333, 0.8333, 0.1109], ["Si", 0.1667, 1.0, 0.1109], ["Si", 0.3333, 0.3333, 0.1109], ["Si", 0.5, 0.6667, 0.1109], ["Si", 0.5, 0.1667, 0.1109], ["Si", 0.6667, 0.5, 0.1109], ["Si", 0.8333, 0.8333, 0.1109], ["Si", 0.6667, 1.0, 0.1109], ["Si", 0.8333, 0.3333, 0.1109], ["Si", 0.0, 0.6667, 0.1109], ["Si", 0.0, 0.1667, 0.1109], ["C", 0.1667, 0.6667, 0.1247], ["C", 0.3333, 0.0, 0.1247], ["C", 0.1667, 0.1667, 0.1247], ["C", 0.3333, 0.5, 0.1247], ["C", 0.5, 0.8333, 0.1247], ["C", 0.5, 0.3333, 0.1247], ["C", 0.6667, 0.6667, 0.1247], ["C", 0.8333, 0.0, 0.1247], ["C", 0.6667, 0.1667, 0.1247], ["C", 0.8333, 0.5, 0.1247], ["C", 0.0, 0.8333, 0.1247], ["C", 0.0, 0.3333, 0.1247], ["Si", 0.1667, 0.6667, 0.1663], ["Si", 0.3333, 0.0, 0.1663], ["Si", 0.1667, 0.1667, 0.1663], ["Si", 0.3333, 0.5, 0.1663], ["Si", 0.5, 0.8333, 0.1663], ["Si", 0.5, 0.3333, 0.1663], ["Si", 0.6667, 0.6667, 0.1663], ["Si", 0.8333, 0.0, 0.1663], ["Si", 0.6667, 0.1667, 0.1663], ["Si", 0.8333, 0.5, 0.1663], ["Si", 0.0, 0.8333, 0.1663], ["Si", 0.0, 0.3333, 0.1663], ["C", 1.0, 0.5, 0.18], ["C", 0.1667, 0.8333, 0.18], ["C", 0.0, 0.0, 0.18], ["C", 0.1667, 0.3333, 0.18], ["C", 0.3333, 0.6667, 0.18], ["C", 0.3333, 0.1667, 0.18], ["C", 0.5, 0.5, 0.18], ["C", 0.6667, 0.8333, 0.18], ["C", 0.5, 1.0, 0.18], ["C", 0.6667, 0.3333, 0.18], ["C", 0.8333, 0.6667, 0.18], ["C", 0.8333, 0.1667, 0.18], ["Si", 1.0, 0.5, 0.2217], ["Si", 0.1667, 0.8333, 0.2217], ["Si", 0.0, 0.0, 0.2217], ["Si", 0.1667, 0.3333, 0.2217], ["Si", 0.3333, 0.6667, 0.2217], ["Si", 0.3333, 0.1667, 0.2217], ["Si", 0.5, 0.5, 0.2217], ["Si", 0.6667, 0.8333, 0.2217], ["Si", 0.5, 1.0, 0.2217], ["Si", 0.6667, 0.3333, 0.2217], ["Si", 0.8333, 0.6667, 0.2217], ["Si", 0.8333, 0.1667, 0.2217], ["C", 0.1667, 0.6667, 0.2356], ["C", 0.3333, 0.0, 0.2356], ["C", 0.1667, 0.1667, 0.2356], ["C", 0.3333, 0.5, 0.2356], ["C", 0.5, 0.8333, 0.2356], ["C", 0.5, 0.3333, 0.2356], ["C", 0.6667, 0.6667, 0.2356], ["C", 0.8333, 0.0, 0.2356], ["C", 0.6667, 0.1667, 0.2356], ["C", 0.8333, 0.5, 0.2356], ["C", 0.0, 0.8333, 0.2356], ["C", 0.0, 0.3333, 0.2356], ["H", 0.1667, 0.6667, 0.2592], ["H", 0.3333, 0.0, 0.2592], ["H", 0.1667, 0.1667, 0.2592], ["H", 0.3333, 0.5, 0.2592], ["H", 0.5, 0.8333, 0.2592], ["H", 0.5, 0.3333, 0.2592], ["H", 0.6667, 0.6667, 0.2592], ["H", 0.8333, 0.0, 0.2592], ["H", 0.6667, 0.1667, 0.2592], ["H", 0.8333, 0.5, 0.2592], ["H", 0.0, 0.8333, 0.2592], ["H", 0.0, 0.3333, 0.2592], ["O", 0.6434, 0.7217, 0.8367], ["N", 0.662, 0.1659, 0.913], ["In", 0.1243, 0.5674, 0.7241], ["In", 0.9777, 0.7705, 0.7351], ["O", 0.7007, 0.5273, 0.7601], ["In", 0.3408, 0.2171, 0.8779], ["O", 0.1582, 0.3331, 0.9651], ["O", 0.2491, 0.6332, 0.8248], ["O", 0.6896, 0.3866, 0.8376], ["O", 0.1142, 0.1563, 0.7599], ["O", 0.4074, 0.5005, 0.7975], ["Ta", 0.6988, 0.0058, 0.6677], ["O", 0.1204, 0.3471, 0.8037], ["O", 0.823, 0.1648, 0.6401], ["O", 0.9297, 0.4958, 0.7861], ["O", 0.9788, 0.4736, 0.9652], ["O", 0.1755, 0.3594, 0.6373], ["N", 0.2414, 0.603, 0.686], ["O", 0.7422, 0.595, 0.8799], ["Ta", 0.6036, 0.5051, 0.7224], ["O", 0.184, 0.4467, 0.7526], ["O", 0.162, 0.1698, 0.9039], ["O", 0.165, 0.8367, 0.9635], ["O", 0.8313, 0.0319, 0.6961], ["O", 0.422, 0.3849, 0.744], ["In", 0.6865, 0.712, 0.7864], ["O", 0.4313, 0.4298, 0.8528], ["In", 0.5018, 0.3098, 0.6621], ["In", 0.9495, 0.3201, 0.7691], ["Ta", 0.0002, 0.6738, 0.6596], ["O", 0.6601, 0.6934, 0.9206], ["O", 0.5237, 0.2616, 0.7884], ["N", 0.9785, 0.5013, 0.6438], ["In", 0.198, 0.7562, 0.7968], ["O", 0.045, 0.9561, 0.7107], ["O", 0.2062, 0.3003, 0.6901], ["O", 0.9634, 0.0492, 0.8436], ["Ta", 0.9915, 0.2059, 0.8805], ["Ta", 0.3702, 0.1065, 0.8101], ["O", 0.4886, 0.5151, 0.9636], ["O", 0.6417, 0.01, 0.8311], ["O", 0.4792, 0.316, 0.9152], ["Ta", 0.6359, 0.5408, 0.8477], ["O", 0.4142, 0.9571, 0.7963], ["In", 0.1666, 0.0899, 0.6757], ["In", 0.3031, 0.3347, 0.9371], ["O", 0.3225, 0.1558, 0.6387], ["N", 0.4856, 0.4901, 0.643], ["In", 0.1334, 0.9713, 0.9358], ["O", 0.4812, 0.5473, 0.697], ["In", 0.6493, 0.1804, 0.8599], ["Ta", 0.8546, 0.3487, 0.9364], ["Ta", 0.4778, 0.6684, 0.9358], ["O", 0.5263, 0.8578, 0.6883], ["Ta", 0.8143, 0.6566, 0.9219], ["Ta", 0.3004, 0.4687, 0.6692], ["In", 0.8326, 0.3475, 0.6785], ["O", 0.9998, 0.0044, 0.9633], ["Ta", 0.6272, 0.0184, 0.7855], ["N", 0.4314, 0.1312, 0.8495], ["In", 0.9222, 0.0259, 0.7348], ["O", 0.3525, 0.662, 0.6376], ["O", 0.5212, 0.8478, 0.9155], ["O", 0.3542, 0.5228, 0.912], ["O", 0.8424, 0.0899, 0.7711], ["O", 0.9812, 0.6393, 0.7003], ["O", 0.8307, 0.66, 0.9635], ["N", 0.1775, 0.8136, 0.6422], ["O", 0.6699, 0.3207, 0.9626], ["O", 0.5026, 0.0221, 0.9636], ["O", 0.6681, 0.4125, 0.6977], ["In", 0.4712, 0.0717, 0.714], ["O", 0.8362, 0.6714, 0.6403], ["O", 0.676, 0.3335, 0.6391], ["O", 0.7584, 0.6017, 0.8117], ["O", 0.8676, 0.2449, 0.8598], ["O", 0.8148, 0.1608, 0.9623], ["O", 0.3496, 0.6724, 0.9648], ["O", 0.5964, 0.8323, 0.778], ["O", 0.9824, 0.3119, 0.9137], ["O", 0.3323, 0.03, 0.9128], ["O", 0.9743, 0.8156, 0.9093], ["O", 0.75, 0.7006, 0.7128], ["O", 0.2912, 0.8845, 0.6985], ["In", 0.0355, 0.0351, 0.8017], ["Ta", 0.2672, 0.47, 0.829], ["N", 0.6868, 0.8549, 0.6409], ["O", 0.4936, 0.9709, 0.6399], ["O", 0.5739, 0.0574, 0.7493], ["O", 0.7444, 0.2354, 0.794], ["O", 0.2624, 0.2095, 0.8058], ["Ta", 0.4926, 0.156, 0.9345], ["In", 0.7432, 0.9214, 0.8563], ["In", 0.6567, 0.6826, 0.6658], ["O", 0.9282, 0.3677, 0.7219], ["O", 0.1347, 0.7272, 0.7534], ["O", 0.0164, 0.0039, 0.6414], ["O", 0.1648, 0.3551, 0.8621], ["N", 0.819, 0.0144, 0.8986], ["Ta", 0.271, 0.347, 0.7693], ["O", 0.6498, 0.1496, 0.6853], ["O", 0.339, 0.1716, 0.9637], ["O", 0.164, 0.9298, 0.8074], ["Ta", 0.7291, 0.4129, 0.7947], ["Ta", 0.6952, 0.0032, 0.93], ["Ta", 0.3468, 0.8016, 0.6687], ["O", 0.6603, 0.8568, 0.9634], ["O", 0.8985, 0.8588, 0.7688], ["O", 0.3787, 0.1822, 0.6969], ["O", 0.8418, 0.489, 0.9154]]}, "definitions": "The barrier for holes is the channel's valence edge less the insulator's, and that for electrons is the insulator's conduction edge less the channel's. By our own rule, the glass's valence edge passes over one filled level for every 20 anions, which in oxides usually puts it 0.2 to 0.7 eV under the highest, and with nitrogen can put it further. Its conduction edge passes over up to as many empty levels that are spread over fewer than ten atoms.", "notes_on_the_results": {"known_limit": "Against 12 measured cases on GaN and SiC, ten of this method's conduction edges were within about 0.8 eV, as often high as low. MgO's was about 3 eV too low, and that of an oxide of Al and Ti 1.5 eV too high. So a change in the barrier for electrons between insulators was no better than predicting none. "}, "run_times": ["r²SCAN and HSE06 on the channel's crystal (8 atoms): 8 s on 16 vCPUs (Intel Xeon).", "melt, quench and vibrations of the glass with PET-MAD, 6 runs (105 atoms): 2,092 to 3,277 s each on 4 vCPUs (AMD EPYC).", "r²SCAN relaxation of the glass in the DFT code, 6 runs (105 atoms): 277 to 630 s each on 16 vCPUs (AMD EPYC, Intel Xeon).", "levels of the glass in the DFT code, once with HSE06 and twice with dielectric-dependent PBE0, 6 runs (105 atoms): 252 to 620 s each on 16 vCPUs (AMD EPYC, Intel Xeon).", "melt and quench of the insulator on the channel with PET-MAD, 10 runs (278 atoms): 960 to 1,869 s each on 16 vCPUs (AMD EPYC, Intel Xeon).", "r²SCAN relaxation of the stack in the DFT code, 10 runs (374 atoms): 170 to 599 s each on 16 vCPUs (AMD EPYC, Intel Xeon)."]}